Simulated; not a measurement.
{"material": "amorphous Ta₀.₅Ti₀.₅O₁.₆₄N₀.₄₁ on GaN", "family": "amorphous insulators on GaN and silicon carbide", "design": {"channel": "GaN", "host": "Ti", "guest": "Ta", "share": 0.5, "nitrogen": 0.2}, "what": "one periodic stack of amorphous Ta₀.₅Ti₀.₅O₁.₆₄N₀.₄₁ and GaN(0001), with two interfaces", "formula": "Ga120Ta18Ti18H18N136O66", "method": "Quenched from the melt with the learned potential PET-MAD, and partly relaxed in r²SCAN with the channel's inner planes held. The barriers use this stack's line-up, HSE06 edges for the channel, and dielectric-dependent PBE0 edges for the vibrating glass. The channel is two mirrored halves, whose backs are capped with hydrogen and face each other across a gap.", "check_against_measurements": {"summary": "Barriers for holes were compared with 18 photoemission values from three groups, mostly of simple oxides on GaN. A change of insulator within one group's values was 0.63 eV off, against 1.03 eV for predicting no change, but among the metal oxides alone it was hardly better than predicting no change. Barriers for electrons failed the same check (1.6 eV off, no better than no change), and oxynitrides, the interface's own dipole and the other properties are unchecked.", "properties": {"barrier for holes": {"bar": "missed, with an error in a change of 0.63 eV, where 0.5 was allowed and predicting no change gives 1.03", "least_change_taken_as_resolved": "0.65 eV"}}, "failed": {"barrier for electrons": "an error in a change of 1.63 eV, against a bar of 0.50 and 1.60 for predicting no change"}}, "known_limit": "Against 12 measured cases on GaN and SiC, ten of this method's conduction edges were within about 0.8 eV, as often high as low. MgO's was about 3 eV too low, and that of an oxide of Al and Ti 1.5 eV too high. So a change in the barrier for electrons between insulators was no better than predicting none.", "caveats": ["By our own rule, a cell is partly crystallised if its cations' strongest Bragg peak is over half a perfect crystal's. Glassy ones have 0.15 to 0.4 of it, and some lie between.", "The hybrid's gaps of these glasses can miss those of real films by about 2 eV either way. Silica's is 9.9 eV against a measured 8.9 (Afanas'ev and Stesmans, 2000), and MgO's barriers on GaN are 2.3 eV for holes and 0.1 for electrons, against a measured 1.2 and 2.8 (Supardan and colleagues, 2019)."], "against_photoemission": "This very pair wasn't compared. In the check's Ta₂O₅ on GaN, the insulator's conduction edge over the channel's valence edge is 0.78 eV above one group's measured value, and the barrier for holes is 0.44 eV above one group's measured value. In the check's TiO₂ on GaN, the insulator's conduction edge over the channel's valence edge is 0.53 eV above one group's measured value, and the barrier for holes is 0.34 eV above one group's measured value. Nitrogen moves the valence edge, and this design may miss by another amount.", "quench_ps": 14.1, "partly_crystallised": false, "strongest_bragg_peak_of_the_cations": 0.261, "barriers_ev": {"electrons": 0.461, "holes": 0.07}, "r2scan_gap_at_one_k_point_ev": 2.189, "largest_force_left_ev_angstrom": 0.125, "structure_from_learned_potential": {"lattice_angstrom": [[9.567, 5.524, 0.0], [-9.567, 5.524, 0.0], [0.0, 0.0, 46.64]], "sites_fractional": [["Ga", 0.0003, 0.5059, 0.6024], ["Ga", 0.1709, 0.8387, 0.6009], ["Ga", 0.0047, 0.0059, 0.5998], ["Ga", 0.1695, 0.3368, 0.5998], ["Ga", 0.3315, 0.6675, 0.5984], ["Ga", 0.3351, 0.1697, 0.5993], ["Ga", 0.5018, 0.5044, 0.6021], ["Ga", 0.6684, 0.8358, 0.6], ["Ga", 0.4996, 0.0055, 0.6014], ["Ga", 0.6698, 0.3389, 0.6024], ["Ga", 0.8305, 0.6682, 0.6022], ["Ga", 0.834, 0.1688, 0.602], ["N", 0.1655, 0.6688, 0.5873], ["N", 0.3351, 0.0023, 0.5863], ["N", 0.1708, 0.1723, 0.5861], ["N", 0.3346, 0.5026, 0.5868], ["N", 0.5005, 0.8373, 0.5878], ["N", 0.5041, 0.3389, 0.5882], ["N", 0.6676, 0.6697, 0.5872], ["N", 0.834, 0.0027, 0.5875], ["N", 0.6684, 0.1706, 0.5888], ["N", 0.8352, 0.5048, 0.5879], ["N", 0.9999, 0.8344, 0.5889], ["N", 0.0002, 0.3382, 0.5886], ["Ga", 0.1657, 0.6666, 0.5455], ["Ga", 0.3336, 0.9998, 0.5452], ["Ga", 0.1675, 0.1676, 0.5449], ["Ga", 0.3339, 0.4998, 0.5453], ["Ga", 0.5004, 0.8343, 0.5457], ["Ga", 0.5012, 0.3346, 0.5461], ["Ga", 0.6668, 0.6666, 0.5457], ["Ga", 0.8333, 0.0006, 0.5457], ["Ga", 0.6671, 0.1675, 0.5463], ["Ga", 0.8337, 0.5007, 0.5462], ["Ga", 0.9996, 0.8328, 0.5462], ["Ga", 0.9998, 0.3343, 0.5462], ["N", 0.0, 0.5, 0.5322], ["N", 0.1667, 0.8333, 0.5322], ["N", 0.0, 0.0, 0.5322], ["N", 0.1667, 0.3333, 0.5322], ["N", 0.3333, 0.6667, 0.5322], ["N", 0.3333, 0.1667, 0.5322], ["N", 0.5, 0.5, 0.5322], ["N", 0.6667, 0.8333, 0.5322], ["N", 0.5, 0.0, 0.5322], ["N", 0.6667, 0.3333, 0.5322], ["N", 0.8333, 0.6667, 0.5322], ["N", 0.8333, 0.1667, 0.5322], ["Ga", 0.0, 0.5, 0.4902], ["Ga", 0.1667, 0.8333, 0.4902], ["Ga", 0.0, 0.0, 0.4902], ["Ga", 0.1667, 0.3333, 0.4902], ["Ga", 0.3333, 0.6667, 0.4902], ["Ga", 0.3333, 0.1667, 0.4902], ["Ga", 0.5, 0.5, 0.4902], ["Ga", 0.6667, 0.8333, 0.4902], ["Ga", 0.5, 0.0, 0.4902], ["Ga", 0.6667, 0.3333, 0.4902], ["Ga", 0.8333, 0.6667, 0.4902], ["Ga", 0.8333, 0.1667, 0.4902], ["N", 0.1667, 0.6667, 0.4765], ["N", 0.3333, 1.0, 0.4765], ["N", 0.1667, 0.1667, 0.4765], ["N", 0.3333, 0.5, 0.4765], ["N", 0.5, 0.8333, 0.4765], ["N", 0.5, 0.3333, 0.4765], ["N", 0.6667, 0.6667, 0.4765], ["N", 0.8333, 1.0, 0.4765], ["N", 0.6667, 0.1667, 0.4765], ["N", 0.8333, 0.5, 0.4765], ["N", 0.0, 0.8333, 0.4765], ["N", 1.0, 0.3333, 0.4765], ["Ga", 0.1667, 0.6667, 0.4345], ["Ga", 0.3333, 1.0, 0.4345], ["Ga", 0.1667, 0.1667, 0.4345], ["Ga", 0.3333, 0.5, 0.4345], ["Ga", 0.5, 0.8333, 0.4345], ["Ga", 0.5, 0.3333, 0.4345], ["Ga", 0.6667, 0.6667, 0.4345], ["Ga", 0.8333, 1.0, 0.4345], ["Ga", 0.6667, 0.1667, 0.4345], ["Ga", 0.8333, 0.5, 0.4345], ["Ga", 0.0, 0.8333, 0.4345], ["Ga", 1.0, 0.3333, 0.4345], ["N", 0.0, 0.5, 0.4208], ["N", 0.1667, 0.8333, 0.4208], ["N", 0.0, 0.0, 0.4208], ["N", 0.1667, 0.3333, 0.4208], ["N", 0.3333, 0.6667, 0.4208], ["N", 0.3333, 0.1667, 0.4208], ["N", 0.5, 0.5, 0.4208], ["N", 0.6667, 0.8333, 0.4208], ["N", 0.5, 0.0, 0.4208], ["N", 0.6667, 0.3333, 0.4208], ["N", 0.8333, 0.6667, 0.4208], ["N", 0.8333, 0.1667, 0.4208], ["Ga", 0.0, 0.5, 0.3788], ["Ga", 0.1667, 0.8333, 0.3788], ["Ga", 0.0, 0.0, 0.3788], ["Ga", 0.1667, 0.3333, 0.3788], ["Ga", 0.3333, 0.6667, 0.3788], ["Ga", 0.3333, 0.1667, 0.3788], ["Ga", 0.5, 0.5, 0.3788], ["Ga", 0.6667, 0.8333, 0.3788], ["Ga", 0.5, 0.0, 0.3788], ["Ga", 0.6667, 0.3333, 0.3788], ["Ga", 0.8333, 0.6667, 0.3788], ["Ga", 0.8333, 0.1667, 0.3788], ["N", 0.1667, 0.6667, 0.3651], ["N", 0.3333, 1.0, 0.3651], ["N", 0.1667, 0.1667, 0.3651], ["N", 0.3333, 0.5, 0.3651], ["N", 0.5, 0.8333, 0.3651], ["N", 0.5, 0.3333, 0.3651], ["N", 0.6667, 0.6667, 0.3651], ["N", 0.8333, 1.0, 0.3651], ["N", 0.6667, 0.1667, 0.3651], ["N", 0.8333, 0.5, 0.3651], ["N", 0.0, 0.8333, 0.3651], ["N", 1.0, 0.3333, 0.3651], ["H", 0.3333, 1.0, 0.3432], ["H", 0.1667, 0.1667, 0.3432], ["H", 0.3333, 0.5, 0.3432], ["H", 0.5, 0.8333, 0.3432], ["H", 0.6667, 0.6667, 0.3432], ["H", 0.6667, 0.1667, 0.3432], ["H", 0.8333, 0.5, 0.3432], ["H", 0.0, 0.8333, 0.3432], ["H", 1.0, 0.3333, 0.3432], ["Ga", 0.9994, 0.4974, 0.0035], ["Ga", 0.1654, 0.8337, 0.0019], ["Ga", 0.9981, 0.9996, 0.9991], ["Ga", 0.1672, 0.3349, 0.998], ["Ga", 0.3287, 0.6615, 0.9969], ["Ga", 0.3334, 0.1661, 0.0005], ["Ga", 0.4973, 0.4969, 0.0003], ["Ga", 0.6639, 0.8288, 0.9981], ["Ga", 0.4958, 0.994, 0.9987], ["Ga", 0.6649, 0.33, 0.0026], ["Ga", 0.8374, 0.6698, 0.9996], ["Ga", 0.8295, 0.1601, 0.0016], ["N", 0.1671, 0.6663, 0.0136], ["N", 0.3335, 0.0004, 0.014], ["N", 0.1664, 0.1672, 0.0128], ["N", 0.331, 0.4995, 0.0134], ["N", 0.4961, 0.8272, 0.0128], ["N", 0.4987, 0.3306, 0.0144], ["N", 0.6663, 0.6632, 0.0128], ["N", 0.8292, 0.9945, 0.014], ["N", 0.6617, 0.1593, 0.0142], ["N", 0.8329, 0.5015, 0.0143], ["N", 0.0006, 0.8362, 0.0145], ["N", 0.9991, 0.3285, 0.0144], ["Ga", 0.1683, 0.6673, 0.0557], ["Ga", 0.3342, 0.0006, 0.0557], ["Ga", 0.1664, 0.1668, 0.055], ["Ga", 0.3326, 0.5003, 0.0551], ["Ga", 0.4996, 0.8322, 0.0547], ["Ga", 0.4995, 0.333, 0.0561], ["Ga", 0.6668, 0.6666, 0.055], ["Ga", 0.8326, 0.9985, 0.0556], ["Ga", 0.6656, 0.1647, 0.0558], ["Ga", 0.8333, 0.5011, 0.0561], ["Ga", 0.9999, 0.834, 0.0559], ["Ga", 0.0005, 0.332, 0.056], ["N", 0.0, 0.5, 0.0694], ["N", 0.1667, 0.8333, 0.0694], ["N", 0.0, 0.0, 0.0694], ["N", 0.1667, 0.3333, 0.0694], ["N", 0.3333, 0.6667, 0.0694], ["N", 0.3333, 0.1667, 0.0694], ["N", 0.5, 0.5, 0.0694], ["N", 0.6667, 0.8333, 0.0694], ["N", 0.5, 0.0, 0.0694], ["N", 0.6667, 0.3333, 0.0694], ["N", 0.8333, 0.6667, 0.0694], ["N", 0.8333, 0.1667, 0.0694], ["Ga", 0.0, 0.5, 0.1114], ["Ga", 0.1667, 0.8333, 0.1114], ["Ga", 0.0, 0.0, 0.1114], ["Ga", 0.1667, 0.3333, 0.1114], ["Ga", 0.3333, 0.6667, 0.1114], ["Ga", 0.3333, 0.1667, 0.1114], ["Ga", 0.5, 0.5, 0.1114], ["Ga", 0.6667, 0.8333, 0.1114], ["Ga", 0.5, 0.0, 0.1114], ["Ga", 0.6667, 0.3333, 0.1114], ["Ga", 0.8333, 0.6667, 0.1114], ["Ga", 0.8333, 0.1667, 0.1114], ["N", 0.1667, 0.6667, 0.1251], ["N", 0.3333, 1.0, 0.1251], ["N", 0.1667, 0.1667, 0.1251], ["N", 0.3333, 0.5, 0.1251], ["N", 0.5, 0.8333, 0.1251], ["N", 0.5, 0.3333, 0.1251], ["N", 0.6667, 0.6667, 0.1251], ["N", 0.8333, 1.0, 0.1251], ["N", 0.6667, 0.1667, 0.1251], ["N", 0.8333, 0.5, 0.1251], ["N", 0.0, 0.8333, 0.1251], ["N", 1.0, 0.3333, 0.1251], ["Ga", 0.1667, 0.6667, 0.1671], ["Ga", 0.3333, 1.0, 0.1671], ["Ga", 0.1667, 0.1667, 0.1671], ["Ga", 0.3333, 0.5, 0.1671], ["Ga", 0.5, 0.8333, 0.1671], ["Ga", 0.5, 0.3333, 0.1671], ["Ga", 0.6667, 0.6667, 0.1671], ["Ga", 0.8333, 1.0, 0.1671], ["Ga", 0.6667, 0.1667, 0.1671], ["Ga", 0.8333, 0.5, 0.1671], ["Ga", 0.0, 0.8333, 0.1671], ["Ga", 1.0, 0.3333, 0.1671], ["N", 0.0, 0.5, 0.1808], ["N", 0.1667, 0.8333, 0.1808], ["N", 0.0, 0.0, 0.1808], ["N", 0.1667, 0.3333, 0.1808], ["N", 0.3333, 0.6667, 0.1808], ["N", 0.3333, 0.1667, 0.1808], ["N", 0.5, 0.5, 0.1808], ["N", 0.6667, 0.8333, 0.1808], ["N", 0.5, 0.0, 0.1808], ["N", 0.6667, 0.3333, 0.1808], ["N", 0.8333, 0.6667, 0.1808], ["N", 0.8333, 0.1667, 0.1808], ["Ga", 0.0, 0.5, 0.2227], ["Ga", 0.1667, 0.8333, 0.2227], ["Ga", 0.0, 0.0, 0.2227], ["Ga", 0.1667, 0.3333, 0.2227], ["Ga", 0.3333, 0.6667, 0.2227], ["Ga", 0.3333, 0.1667, 0.2227], ["Ga", 0.5, 0.5, 0.2227], ["Ga", 0.6667, 0.8333, 0.2227], ["Ga", 0.5, 0.0, 0.2227], ["Ga", 0.6667, 0.3333, 0.2227], ["Ga", 0.8333, 0.6667, 0.2227], ["Ga", 0.8333, 0.1667, 0.2227], ["N", 0.1667, 0.6667, 0.2365], ["N", 0.3333, 1.0, 0.2365], ["N", 0.1667, 0.1667, 0.2365], ["N", 0.3333, 0.5, 0.2365], ["N", 0.5, 0.8333, 0.2365], ["N", 0.5, 0.3333, 0.2365], ["N", 0.6667, 0.6667, 0.2365], ["N", 0.8333, 1.0, 0.2365], ["N", 0.6667, 0.1667, 0.2365], ["N", 0.8333, 0.5, 0.2365], ["N", 0.0, 0.8333, 0.2365], ["N", 1.0, 0.3333, 0.2365], ["H", 0.3333, 1.0, 0.2583], ["H", 0.1667, 0.1667, 0.2583], ["H", 0.3333, 0.5, 0.2583], ["H", 0.5, 0.8333, 0.2583], ["H", 0.6667, 0.6667, 0.2583], ["H", 0.6667, 0.1667, 0.2583], ["H", 0.8333, 0.5, 0.2583], ["H", 0.0, 0.8333, 0.2583], ["H", 1.0, 0.3333, 0.2583], ["Ta", 0.3108, 0.2505, 0.8204], ["O", 0.607, 0.5923, 0.8086], ["O", 0.2064, 0.5785, 0.8332], ["O", 0.6411, 0.5009, 0.6867], ["O", 0.1546, 0.1116, 0.7977], ["O", 0.8585, 0.1688, 0.6416], ["Ta", 0.141, 0.6926, 0.6672], ["Ta", 0.8733, 0.0116, 0.8674], ["Ti", 0.3508, 0.0465, 0.6656], ["O", 0.9538, 0.187, 0.8509], ["O", 0.9639, 0.4254, 0.8594], ["O", 0.3464, 0.9215, 0.8604], ["O", 0.346, 0.1456, 0.6374], ["N", 0.4965, 0.708, 0.6858], ["O", 0.92, 0.6159, 0.7468], ["N", 0.9738, 0.0052, 0.9588], ["Ti", 0.3415, 0.4974, 0.6607], ["O", 0.7136, 0.4343, 0.8529], ["O", 0.3261, 0.6674, 0.6397], ["O", 0.4609, 0.4473, 0.9625], ["O", 0.1981, 0.8441, 0.6401], ["O", 0.3527, 0.8486, 0.6837], ["O", 0.006, 0.5486, 0.6422], ["O", 0.4818, 0.6264, 0.8593], ["O", 0.4567, 0.3819, 0.8472], ["O", 0.4757, 0.2694, 0.8014], ["O", 0.072, 0.6149, 0.9179], ["N", 0.3312, 0.3954, 0.6937], ["Ta", 0.8427, 0.335, 0.9443], ["O", 0.1022, 0.2426, 0.745], ["O", 0.2572, 0.4996, 0.8999], ["Ti", 0.9552, 0.2568, 0.7649], ["O", 0.1059, 0.7769, 0.8449], ["Ti", 0.6152, 0.4388, 0.8216], ["O", 0.268, 0.8081, 0.7926], ["Ti", 0.3357, 0.3218, 0.9393], ["Ti", 0.3342, 0.0056, 0.9401], ["O", 0.1658, 0.1858, 0.9127], ["Ta", 0.9968, 0.9826, 0.7752], ["O", 0.3361, 0.4143, 0.7961], ["Ti", 0.8293, 0.8495, 0.9401], ["O", 0.6926, 0.3245, 0.9641], ["O", 0.8575, 0.0085, 0.9089], ["Ta", 0.6341, 0.2629, 0.7712], ["N", 0.188, 0.9122, 0.9087], ["Ta", 0.0377, 0.7557, 0.9298], ["N", 0.4652, 0.8409, 0.8258], ["O", 0.0328, 0.9317, 0.738], ["O", 0.8367, 0.174, 0.9611], ["Ta", 0.9992, 0.8938, 0.6992], ["N", 0.0089, 0.7059, 0.6901], ["O", 0.8821, 0.0622, 0.7738], ["Ta", 0.4639, 0.5379, 0.7682], ["Ta", 0.5097, 0.0024, 0.8823], ["Ta", 0.1844, 0.394, 0.7196], ["N", 0.4585, 0.9574, 0.9582], ["Ta", 0.0808, 0.383, 0.837], ["O", 0.4461, 0.8583, 0.7427], ["Ti", 0.1726, 0.5153, 0.9321], ["O", 0.4334, 0.399, 0.9056], ["O", 0.168, 0.8501, 0.9619], ["N", 0.3182, 0.6496, 0.9548], ["O", 0.7669, 0.3716, 0.9103], ["O", 0.97, 0.0473, 0.6908], ["Ta", 0.7797, 0.3348, 0.8722], ["Ti", 0.8023, 0.6279, 0.7732], ["Ti", 0.3708, 0.4545, 0.8762], ["O", 0.4667, 0.097, 0.9091], ["O", 0.9957, 0.4805, 0.9634], ["Ti", 0.9832, 0.542, 0.7204], ["O", 0.5798, 0.3003, 0.7374], ["O", 0.8, 0.7825, 0.6903], ["O", 0.2199, 0.3362, 0.8482], ["O", 0.7292, 0.8816, 0.8424], ["O", 0.6504, 0.6093, 0.7534], ["Ti", 0.6587, 0.6749, 0.666], ["O", 0.9761, 0.3127, 0.9173], ["N", 0.4938, 0.5261, 0.6419], ["O", 0.5214, 0.8641, 0.9037], ["O", 0.4099, 0.3853, 0.7432], ["O", 0.3358, 0.1599, 0.9586], ["N", 0.1824, 0.5908, 0.7001], ["O", 0.5356, 0.0696, 0.7837], ["O", 0.8458, 0.4252, 0.6969], ["Ti", 0.4916, 0.8149, 0.9428], ["O", 0.787, 0.245, 0.7589], ["Ti", 0.4517, 0.8799, 0.784], ["O", 0.0191, 0.3378, 0.7999], ["Ta", 0.1586, 0.9368, 0.8673], ["O", 0.7076, 0.3637, 0.6414], ["N", 0.6788, 0.1402, 0.8654], ["Ti", 0.4858, 0.3567, 0.708], ["O", 0.1799, 0.9864, 0.6838], ["O", 0.4418, 0.194, 0.6904], ["N", 0.6553, 0.8166, 0.9567], ["O", 0.896, 0.7735, 0.9105], ["O", 0.3421, 0.5746, 0.7415], ["Ta", 0.0095, 0.1779, 0.6603], ["Ta", 0.5614, 0.7409, 0.8271], ["O", 0.175, 0.3436, 0.6402], ["Ti", 0.4849, 0.8238, 0.6549], ["N", 0.1704, 0.3357, 0.9565], ["Ta", 0.0204, 0.1708, 0.934], ["O", 0.0311, 0.0494, 0.6375], ["O", 0.6468, 0.824, 0.6403], ["O", 0.7938, 0.6511, 0.6421], ["N", 0.8989, 0.8063, 0.7901], ["O", 0.2772, 0.1071, 0.8475], ["N", 0.7363, 0.4438, 0.7915], ["N", 0.9992, 0.9559, 0.8619], ["O", 0.8749, 0.7129, 0.9606], ["Ta", 0.3756, 0.7273, 0.7134], ["O", 0.0498, 0.3154, 0.6905], ["Ti", 0.7955, 0.4979, 0.6664], ["Ti", 0.2618, 0.7659, 0.8306], ["O", 0.0397, 0.4314, 0.7423], ["O", 0.4933, 0.9912, 0.6417], ["O", 0.5131, 0.7306, 0.7841]]}, "structure_after_r2scan": {"lattice_angstrom": [[9.567, 5.524, 0.0], [-9.567, 5.524, 0.0], [0.0, 0.0, 46.64]], "sites_fractional": [["Ga", 0.0002, 0.5083, 0.6041], ["Ga", 0.1712, 0.8363, 0.6005], ["Ga", 0.0045, 0.004, 0.6001], ["Ga", 0.1687, 0.3352, 0.5996], ["Ga", 0.3304, 0.6646, 0.5985], ["Ga", 0.3342, 0.1663, 0.6003], ["Ga", 0.5002, 0.5009, 0.6021], ["Ga", 0.6665, 0.8327, 0.6011], ["Ga", 0.499, 0.0022, 0.6018], ["Ga", 0.6702, 0.3368, 0.6029], ["Ga", 0.8287, 0.6657, 0.6025], ["Ga", 0.8351, 0.1682, 0.6031], ["N", 0.1649, 0.6664, 0.5872], ["N", 0.3357, 0.0011, 0.5863], ["N", 0.1708, 0.1705, 0.5863], ["N", 0.3343, 0.5004, 0.5866], ["N", 0.5001, 0.8349, 0.5878], ["N", 0.5031, 0.3351, 0.5885], ["N", 0.666, 0.6677, 0.5873], ["N", 0.8332, 0.0009, 0.5883], ["N", 0.6688, 0.168, 0.5892], ["N", 0.8352, 0.504, 0.5882], ["N", 0.9992, 0.8324, 0.589], ["N", 0.9996, 0.3389, 0.5893], ["Ga", 0.1654, 0.666, 0.5457], ["Ga", 0.334, 0.0001, 0.5453], ["Ga", 0.1678, 0.1674, 0.5452], ["Ga", 0.3339, 0.4998, 0.5453], ["Ga", 0.5005, 0.8342, 0.5459], ["Ga", 0.5009, 0.3339, 0.5464], ["Ga", 0.6667, 0.6666, 0.5459], ["Ga", 0.833, 0.0004, 0.5462], ["Ga", 0.6671, 0.1671, 0.5467], ["Ga", 0.8339, 0.5008, 0.5465], ["Ga", 0.9994, 0.8325, 0.5464], ["Ga", 0.9995, 0.3348, 0.5467], ["N", 0.0, 0.5, 0.5322], ["N", 0.1667, 0.8333, 0.5322], ["N", 0.0, 0.0, 0.5322], ["N", 0.1667, 0.3333, 0.5322], ["N", 0.3333, 0.6667, 0.5322], ["N", 0.3333, 0.1667, 0.5322], ["N", 0.5, 0.5, 0.5322], ["N", 0.6667, 0.8333, 0.5322], ["N", 0.5, 0.0, 0.5322], ["N", 0.6667, 0.3333, 0.5322], ["N", 0.8333, 0.6667, 0.5322], ["N", 0.8333, 0.1667, 0.5322], ["Ga", 0.0, 0.5, 0.4902], ["Ga", 0.1667, 0.8333, 0.4902], ["Ga", 0.0, 0.0, 0.4902], ["Ga", 0.1667, 0.3333, 0.4902], ["Ga", 0.3333, 0.6667, 0.4902], ["Ga", 0.3333, 0.1667, 0.4902], ["Ga", 0.5, 0.5, 0.4902], ["Ga", 0.6667, 0.8333, 0.4902], ["Ga", 0.5, 0.0, 0.4902], ["Ga", 0.6667, 0.3333, 0.4902], ["Ga", 0.8333, 0.6667, 0.4902], ["Ga", 0.8333, 0.1667, 0.4902], ["N", 0.1667, 0.6667, 0.4765], ["N", 0.3333, 1.0, 0.4765], ["N", 0.1667, 0.1667, 0.4765], ["N", 0.3333, 0.5, 0.4765], ["N", 0.5, 0.8333, 0.4765], ["N", 0.5, 0.3333, 0.4765], ["N", 0.6667, 0.6667, 0.4765], ["N", 0.8333, 1.0, 0.4765], ["N", 0.6667, 0.1667, 0.4765], ["N", 0.8333, 0.5, 0.4765], ["N", 0.0, 0.8333, 0.4765], ["N", 1.0, 0.3333, 0.4765], ["Ga", 0.1667, 0.6667, 0.4345], ["Ga", 0.3333, 1.0, 0.4345], ["Ga", 0.1667, 0.1667, 0.4345], ["Ga", 0.3333, 0.5, 0.4345], ["Ga", 0.5, 0.8333, 0.4345], ["Ga", 0.5, 0.3333, 0.4345], ["Ga", 0.6667, 0.6667, 0.4345], ["Ga", 0.8333, 1.0, 0.4345], ["Ga", 0.6667, 0.1667, 0.4345], ["Ga", 0.8333, 0.5, 0.4345], ["Ga", 0.0, 0.8333, 0.4345], ["Ga", 1.0, 0.3333, 0.4345], ["N", 0.0, 0.5, 0.4208], ["N", 0.1667, 0.8333, 0.4208], ["N", 0.0, 0.0, 0.4208], ["N", 0.1667, 0.3333, 0.4208], ["N", 0.3333, 0.6667, 0.4208], ["N", 0.3333, 0.1667, 0.4208], ["N", 0.5, 0.5, 0.4208], ["N", 0.6667, 0.8333, 0.4208], ["N", 0.5, 0.0, 0.4208], ["N", 0.6667, 0.3333, 0.4208], ["N", 0.8333, 0.6667, 0.4208], ["N", 0.8333, 0.1667, 0.4208], ["Ga", 0.0, 0.5, 0.3788], ["Ga", 0.1667, 0.8333, 0.3788], ["Ga", 0.0, 0.0, 0.3788], ["Ga", 0.1667, 0.3333, 0.3788], ["Ga", 0.3333, 0.6667, 0.3788], ["Ga", 0.3333, 0.1667, 0.3788], ["Ga", 0.5, 0.5, 0.3788], ["Ga", 0.6667, 0.8333, 0.3788], ["Ga", 0.5, 0.0, 0.3788], ["Ga", 0.6667, 0.3333, 0.3788], ["Ga", 0.8333, 0.6667, 0.3788], ["Ga", 0.8333, 0.1667, 0.3788], ["N", 0.1667, 0.6667, 0.3651], ["N", 0.3333, 1.0, 0.3651], ["N", 0.1667, 0.1667, 0.3651], ["N", 0.3333, 0.5, 0.3651], ["N", 0.5, 0.8333, 0.3651], ["N", 0.5, 0.3333, 0.3651], ["N", 0.6667, 0.6667, 0.3651], ["N", 0.8333, 1.0, 0.3651], ["N", 0.6667, 0.1667, 0.3651], ["N", 0.8333, 0.5, 0.3651], ["N", 0.0, 0.8333, 0.3651], ["N", 1.0, 0.3333, 0.3651], ["H", 0.3333, 1.0, 0.3432], ["H", 0.1667, 0.1667, 0.3432], ["H", 0.3333, 0.5, 0.3432], ["H", 0.5, 0.8333, 0.3432], ["H", 0.6667, 0.6667, 0.3432], ["H", 0.6667, 0.1667, 0.3432], ["H", 0.8333, 0.5, 0.3432], ["H", 0.0, 0.8333, 0.3432], ["H", 1.0, 0.3333, 0.3432], ["Ga", 0.0001, 0.4978, 0.0036], ["Ga", 0.1657, 0.8342, 0.0019], ["Ga", 0.9984, 0.9999, 0.9992], ["Ga", 0.1675, 0.335, 0.9983], ["Ga", 0.3303, 0.6623, 0.9967], ["Ga", 0.3337, 0.1667, 0.0004], ["Ga", 0.4977, 0.4972, 0.0002], ["Ga", 0.665, 0.83, 0.9983], ["Ga", 0.4963, 0.9947, 0.9986], ["Ga", 0.6662, 0.3306, 0.0026], ["Ga", 0.8378, 0.6704, 0.9999], ["Ga", 0.8306, 0.1614, 0.0016], ["N", 0.1681, 0.667, 0.0135], ["N", 0.3338, 0.001, 0.0139], ["N", 0.1669, 0.1674, 0.0129], ["N", 0.3318, 0.5002, 0.0134], ["N", 0.497, 0.828, 0.0128], ["N", 0.4997, 0.3311, 0.0142], ["N", 0.6667, 0.6637, 0.0128], ["N", 0.8302, 0.9956, 0.014], ["N", 0.6627, 0.1598, 0.0142], ["N", 0.834, 0.5022, 0.0143], ["N", 0.0014, 0.8368, 0.0147], ["N", 0.9996, 0.3294, 0.0145], ["Ga", 0.1685, 0.6674, 0.0556], ["Ga", 0.3342, 0.0008, 0.0557], ["Ga", 0.1664, 0.1669, 0.0551], ["Ga", 0.3327, 0.5004, 0.0551], ["Ga", 0.4995, 0.8322, 0.0547], ["Ga", 0.4995, 0.3331, 0.0559], ["Ga", 0.6666, 0.6666, 0.055], ["Ga", 0.8326, 0.9988, 0.0556], ["Ga", 0.6657, 0.1646, 0.0558], ["Ga", 0.8334, 0.5012, 0.0561], ["Ga", 0.0, 0.8343, 0.0559], ["Ga", 0.0005, 0.3321, 0.056], ["N", 0.0, 0.5, 0.0694], ["N", 0.1667, 0.8333, 0.0694], ["N", 0.0, 0.0, 0.0694], ["N", 0.1667, 0.3333, 0.0694], ["N", 0.3333, 0.6667, 0.0694], ["N", 0.3333, 0.1667, 0.0694], ["N", 0.5, 0.5, 0.0694], ["N", 0.6667, 0.8333, 0.0694], ["N", 0.5, 0.0, 0.0694], ["N", 0.6667, 0.3333, 0.0694], ["N", 0.8333, 0.6667, 0.0694], ["N", 0.8333, 0.1667, 0.0694], ["Ga", 0.0, 0.5, 0.1114], ["Ga", 0.1667, 0.8333, 0.1114], ["Ga", 0.0, 0.0, 0.1114], ["Ga", 0.1667, 0.3333, 0.1114], ["Ga", 0.3333, 0.6667, 0.1114], ["Ga", 0.3333, 0.1667, 0.1114], ["Ga", 0.5, 0.5, 0.1114], ["Ga", 0.6667, 0.8333, 0.1114], ["Ga", 0.5, 0.0, 0.1114], ["Ga", 0.6667, 0.3333, 0.1114], ["Ga", 0.8333, 0.6667, 0.1114], ["Ga", 0.8333, 0.1667, 0.1114], ["N", 0.1667, 0.6667, 0.1251], ["N", 0.3333, 1.0, 0.1251], ["N", 0.1667, 0.1667, 0.1251], ["N", 0.3333, 0.5, 0.1251], ["N", 0.5, 0.8333, 0.1251], ["N", 0.5, 0.3333, 0.1251], ["N", 0.6667, 0.6667, 0.1251], ["N", 0.8333, 1.0, 0.1251], ["N", 0.6667, 0.1667, 0.1251], ["N", 0.8333, 0.5, 0.1251], ["N", 0.0, 0.8333, 0.1251], ["N", 1.0, 0.3333, 0.1251], ["Ga", 0.1667, 0.6667, 0.1671], ["Ga", 0.3333, 1.0, 0.1671], ["Ga", 0.1667, 0.1667, 0.1671], ["Ga", 0.3333, 0.5, 0.1671], ["Ga", 0.5, 0.8333, 0.1671], ["Ga", 0.5, 0.3333, 0.1671], ["Ga", 0.6667, 0.6667, 0.1671], ["Ga", 0.8333, 1.0, 0.1671], ["Ga", 0.6667, 0.1667, 0.1671], ["Ga", 0.8333, 0.5, 0.1671], ["Ga", 0.0, 0.8333, 0.1671], ["Ga", 1.0, 0.3333, 0.1671], ["N", 0.0, 0.5, 0.1808], ["N", 0.1667, 0.8333, 0.1808], ["N", 0.0, 0.0, 0.1808], ["N", 0.1667, 0.3333, 0.1808], ["N", 0.3333, 0.6667, 0.1808], ["N", 0.3333, 0.1667, 0.1808], ["N", 0.5, 0.5, 0.1808], ["N", 0.6667, 0.8333, 0.1808], ["N", 0.5, 0.0, 0.1808], ["N", 0.6667, 0.3333, 0.1808], ["N", 0.8333, 0.6667, 0.1808], ["N", 0.8333, 0.1667, 0.1808], ["Ga", 0.0, 0.5, 0.2227], ["Ga", 0.1667, 0.8333, 0.2227], ["Ga", 0.0, 0.0, 0.2227], ["Ga", 0.1667, 0.3333, 0.2227], ["Ga", 0.3333, 0.6667, 0.2227], ["Ga", 0.3333, 0.1667, 0.2227], ["Ga", 0.5, 0.5, 0.2227], ["Ga", 0.6667, 0.8333, 0.2227], ["Ga", 0.5, 0.0, 0.2227], ["Ga", 0.6667, 0.3333, 0.2227], ["Ga", 0.8333, 0.6667, 0.2227], ["Ga", 0.8333, 0.1667, 0.2227], ["N", 0.1667, 0.6667, 0.2365], ["N", 0.3333, 1.0, 0.2365], ["N", 0.1667, 0.1667, 0.2365], ["N", 0.3333, 0.5, 0.2365], ["N", 0.5, 0.8333, 0.2365], ["N", 0.5, 0.3333, 0.2365], ["N", 0.6667, 0.6667, 0.2365], ["N", 0.8333, 1.0, 0.2365], ["N", 0.6667, 0.1667, 0.2365], ["N", 0.8333, 0.5, 0.2365], ["N", 0.0, 0.8333, 0.2365], ["N", 1.0, 0.3333, 0.2365], ["H", 0.3333, 1.0, 0.2583], ["H", 0.1667, 0.1667, 0.2583], ["H", 0.3333, 0.5, 0.2583], ["H", 0.5, 0.8333, 0.2583], ["H", 0.6667, 0.6667, 0.2583], ["H", 0.6667, 0.1667, 0.2583], ["H", 0.8333, 0.5, 0.2583], ["H", 0.0, 0.8333, 0.2583], ["H", 1.0, 0.3333, 0.2583], ["Ta", 0.3053, 0.2315, 0.8205], ["O", 0.5983, 0.5807, 0.8088], ["O", 0.2041, 0.5611, 0.8337], ["O", 0.6372, 0.4833, 0.6872], ["O", 0.1494, 0.0879, 0.7989], ["O", 0.8666, 0.1697, 0.6427], ["Ta", 0.119, 0.7092, 0.6711], ["Ta", 0.8702, 0.998, 0.8678], ["Ti", 0.3495, 0.0244, 0.664], ["O", 0.9428, 0.175, 0.8527], ["O", 0.958, 0.4174, 0.8577], ["O", 0.3405, 0.9026, 0.8617], ["O", 0.3385, 0.1332, 0.6385], ["N", 0.4711, 0.679, 0.686], ["O", 0.9185, 0.5834, 0.7483], ["N", 0.9744, 0.0036, 0.9588], ["Ti", 0.3409, 0.4846, 0.6619], ["O", 0.7202, 0.4592, 0.8546], ["O", 0.3272, 0.6561, 0.6389], ["O", 0.4613, 0.4488, 0.9623], ["O", 0.2058, 0.8412, 0.6388], ["O", 0.3622, 0.8468, 0.6845], ["O", 0.0046, 0.5589, 0.6437], ["O", 0.4754, 0.6132, 0.8596], ["O", 0.4501, 0.3663, 0.8476], ["O", 0.472, 0.2534, 0.8022], ["O", 0.0733, 0.6104, 0.9177], ["N", 0.3338, 0.3676, 0.6925], ["Ta", 0.8458, 0.3357, 0.944], ["O", 0.0903, 0.1948, 0.7475], ["O", 0.2581, 0.4907, 0.9007], ["Ti", 0.9431, 0.2303, 0.7654], ["O", 0.0999, 0.7612, 0.8463], ["Ti", 0.6118, 0.4328, 0.8231], ["O", 0.2579, 0.7948, 0.7944], ["Ti", 0.336, 0.3228, 0.9392], ["Ti", 0.333, 0.0057, 0.9403], ["O", 0.1677, 0.1873, 0.913], ["Ta", 0.9906, 0.966, 0.7752], ["O", 0.3331, 0.3977, 0.7964], ["Ti", 0.8312, 0.8489, 0.9401], ["O", 0.6973, 0.3245, 0.9644], ["O", 0.8586, 0.0011, 0.9094], ["Ta", 0.6235, 0.248, 0.7731], ["N", 0.186, 0.9077, 0.9094], ["Ta", 0.0371, 0.7505, 0.9302], ["N", 0.4597, 0.8275, 0.8263], ["O", 0.014, 0.9036, 0.738], ["O", 0.8417, 0.175, 0.9612], ["Ta", 0.976, 0.8688, 0.6993], ["N", 0.9502, 0.6699, 0.6894], ["O", 0.8691, 0.039, 0.776], ["Ta", 0.458, 0.5253, 0.7688], ["Ta", 0.5063, 0.0056, 0.8821], ["Ta", 0.2018, 0.354, 0.7251], ["N", 0.4604, 0.9592, 0.9583], ["Ta", 0.0733, 0.366, 0.837], ["O", 0.4323, 0.8376, 0.7441], ["Ti", 0.176, 0.5153, 0.9323], ["O", 0.4359, 0.3921, 0.9053], ["O", 0.1679, 0.8496, 0.9621], ["N", 0.323, 0.6517, 0.9546], ["O", 0.7715, 0.3768, 0.9105], ["O", 0.9848, 0.0396, 0.6905], ["Ta", 0.7774, 0.3457, 0.8717], ["Ti", 0.8007, 0.6073, 0.7724], ["Ti", 0.3647, 0.4391, 0.8762], ["O", 0.4591, 0.0963, 0.9089], ["O", 0.9987, 0.4796, 0.9635], ["Ti", 0.9763, 0.5039, 0.7216], ["O", 0.5676, 0.2876, 0.74], ["O", 0.7775, 0.7759, 0.6928], ["O", 0.2115, 0.3172, 0.8485], ["O", 0.7247, 0.866, 0.8434], ["O", 0.6364, 0.5786, 0.7537], ["Ti", 0.6541, 0.6597, 0.6653], ["O", 0.9746, 0.3081, 0.9169], ["N", 0.4885, 0.5118, 0.6421], ["O", 0.533, 0.8766, 0.9038], ["O", 0.3784, 0.3589, 0.7428], ["O", 0.3335, 0.1601, 0.9588], ["N", 0.1603, 0.6087, 0.7027], ["O", 0.528, 0.0539, 0.7847], ["O", 0.8409, 0.3943, 0.6966], ["Ti", 0.4967, 0.82, 0.9424], ["O", 0.7827, 0.2357, 0.7608], ["Ti", 0.4402, 0.8642, 0.7849], ["O", 0.0146, 0.3171, 0.7998], ["Ta", 0.1578, 0.9253, 0.8675], ["O", 0.7086, 0.3592, 0.6412], ["N", 0.6652, 0.1535, 0.8637], ["Ti", 0.4785, 0.3338, 0.7069], ["O", 0.1624, 0.9141, 0.685], ["O", 0.4289, 0.1639, 0.6914], ["N", 0.6568, 0.8192, 0.9571], ["O", 0.8964, 0.7678, 0.9107], ["O", 0.3288, 0.5527, 0.7409], ["Ta", 0.0186, 0.1764, 0.6606], ["Ta", 0.5563, 0.7268, 0.8277], ["O", 0.176, 0.3388, 0.6397], ["Ti", 0.4743, 0.8066, 0.6559], ["N", 0.1691, 0.3341, 0.957], ["Ta", 0.0213, 0.1712, 0.934], ["O", 0.0353, 0.0447, 0.6378], ["O", 0.6389, 0.8116, 0.6413], ["O", 0.7855, 0.6491, 0.642], ["N", 0.8919, 0.7858, 0.7892], ["O", 0.2828, 0.0955, 0.8486], ["N", 0.7307, 0.43, 0.7935], ["N", 0.0041, 0.9536, 0.8618], ["O", 0.8751, 0.7131, 0.9611], ["Ta", 0.3588, 0.7146, 0.7138], ["O", 0.0794, 0.3089, 0.6923], ["Ti", 0.7966, 0.4845, 0.6689], ["Ti", 0.2545, 0.7481, 0.8319], ["O", 0.0454, 0.3955, 0.7412], ["O", 0.4891, 0.983, 0.6418], ["O", 0.4969, 0.7094, 0.7845]]}, "definitions": "The barrier for holes is the channel's valence edge less the insulator's, and that for electrons is the insulator's conduction edge less the channel's. By our own rule, the glass's valence edge passes over one filled level for every 20 anions, which in oxides usually puts it 0.2 to 0.7 eV under the highest, and with nitrogen can put it further. Its conduction edge passes over up to as many empty levels that are spread over fewer than ten atoms.", "run_times": ["r²SCAN and HSE06 on the channel's crystal (4 atoms): 11 s on 16 vCPUs (Intel Xeon).", "melt, quench and vibrations of the glass with PET-MAD, 6 runs (103 atoms): 1,838 to 2,485 s each on 4 vCPUs (AMD EPYC).", "r²SCAN relaxation of the glass in the DFT code, 6 runs (103 atoms): 249 to 842 s each on 16 vCPUs (AMD EPYC, Intel Xeon).", "levels of the glass in the DFT code, once with HSE06 and twice with dielectric-dependent PBE0, 6 runs (103 atoms): 284 to 391 s each on 16 vCPUs (AMD EPYC, Intel Xeon).", "melt and quench of the insulator on the channel with PET-MAD, 10 runs (286 atoms): 745 to 3,928 s each on 16 vCPUs (AMD EPYC, Intel Xeon).", "r²SCAN relaxation of the stack in the DFT code, 10 runs (376 atoms): 342 to 1,274 s each on 16 vCPUs (AMD EPYC, Intel Xeon)."]}